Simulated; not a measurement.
{"formula": "SrRh2InSn", "space_group": "P4/nmm", "property": "orbital make-up of the electronic states", "method": {"name": "r²SCAN, with Löwdin's projections of the states", "program": "our DFT code", "known_error": "In our tests on 61 crystals, our DFT code and VASP agreed within 0.05 eV on a centre and 1 point on a share nine times in ten, but another choice of orbitals often changes a share by 10 to 60% of itself, and typically moves a centre by 0.1 eV, or by 0.3 for an early metal's d and 0.7 for a metal's p."}, "notes": ["Our DFT code projects the states on free atoms' orbitals, made orthogonal by Löwdin's method, and our own script averages over energy, so counts and shares are approximate.", "A shell's centre is the mean energy of the middle 80% of its filled states, over all its element's atoms, and its marks are the means around their 10% and 90% points. Its count includes its share of the bonds, so a formally empty shell has one too.", "Energies are from the Fermi level, and states are counted down to −12 eV, or −17 for In 5s, In 5p, Sn 5s and Sn 5p. A shell may have gaps between its marks, so its centre is a mean and needn't be a level. Weight in a distant band can pull a mark far out, and the centre too.", "Densities of states are of both spins, and are converged to about 5%, except beside narrow peaks and in dips. Those at the Fermi level are averaged over about 0.1 eV, so beside a steep edge they take in its tail.", "The rest of the states lies in shells that aren't named, such as most elements' outer s, or in no orbital, as between the atoms. Most metals' empty p shells aren't projected on, so their neighbours' counts and shares take in part of that weight.", "The empty d shell of Sr is projected on for the shares, and not for the counts.", "The d shell of Sr is wide enough to take in part of the neighbours' states, so its weight at the Fermi level can be too high.", "These states are calculated without spin–orbit coupling, which would split In 5p and Sn 5p."], "structure": {"origin_choice": 2, "cell": {"a": 4.493, "c": 10.98}, "sites": [["Sr", "2c", 0.25, 0.25, 0.2448], ["Rh", "2a", 0.75, 0.25, 0], ["Rh", "2c", 0.25, 0.25, 0.6373], ["In", "2b", 0.75, 0.25, 0.5], ["Sn", "2c", 0.25, 0.25, 0.8761]], "relaxed_in": "r²SCAN", "starting_structure": "a calculated one from the Open Quantum Materials Database"}, "values": {"filled_shells": {"Rh 4d": {"electrons_per_atom": 8.6, "centre_eV": -2.24, "lower_mark_eV": -3.8, "upper_mark_eV": -1.2}, "In 5s": {"electrons_per_atom": 1.2, "centre_eV": -5.87, "lower_mark_eV": -7.9, "upper_mark_eV": -2.1}, "In 5p": {"electrons_per_atom": 2.1, "centre_eV": -2.99, "lower_mark_eV": -6.5, "upper_mark_eV": -0.5}, "Sn 5s": {"electrons_per_atom": 1.4, "centre_eV": -7.98, "lower_mark_eV": -8.8, "upper_mark_eV": -4.4}, "Sn 5p": {"electrons_per_atom": 2.8, "centre_eV": -3.08, "lower_mark_eV": -4.4, "upper_mark_eV": -0.8}}, "states_at_the_fermi_level_per_eV_per_atom": 0.45, "mean_states_per_eV_per_atom_in_ranges_from_the_fermi_level": {"−1.5 to 0 eV": 0.55, "−0.3 to 0 eV": 0.4, "0 to 0.3 eV": 0.51, "0 to 1.5 eV": 0.55}, "shares_at_the_fermi_level_percent": {"Rh 4d": 37, "In 5p": 20, "Sr 4d": 16, "Sn 5p": 15, "In 5s": 3, "Sn 5s": 2, "the rest": 8}, "states_at_the_fermi_level_per_eV_per_atom_of_its_element": {"Sr 4d": 0.35, "Rh 4d": 0.42, "In 5s": 0.067, "In 5p": 0.46, "Sn 5s": 0.049, "Sn 5p": 0.33}}, "ground_state": {"method": "r²SCAN", "program": "our DFT code", "energy_above_hull_meV_per_atom": 0, "magnetic_order": "none"}, "notes_on_the_results": {"notes": ["Within 1.5 eV of the Fermi level the density of states, per eV and atom and averaged over about 0.1 eV, is highest (1.45) at the lower end of that range. Within 1.5 eV of the Fermi level it is lowest (0.35) at −0.50 eV.", "The remaining notes are on the crystal's structure and ground state.", "The crystal's relaxation began in space group P2_1/m with 10 atoms in the primitive cell, and ended within 0.03 Å of the higher symmetry of space group P4/nmm."]}, "run_times": {"this_property": ["Our DFT code, r²SCAN single point with density of states, 2 runs (10 atoms, 256 k-points, 1,350-point k-mesh for the density of states): 47 to 48 s each on 16 vCPUs (AMD EPYC).", "Of these, the runs added for the analysis of the shells (methods run: r²SCAN) used 13 vCPU-minutes.", "Of these, the runs added for the analysis of the Fermi level (methods run: r²SCAN) used 13 vCPU-minutes.", "A calculation may also rest on runs that weren't added for it."]}}